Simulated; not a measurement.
{"formula": "K2CaSnBr6", "space_group": "R3", "property": "orbital make-up of the electronic states", "method": {"name": "r²SCAN+rVV10, with Löwdin's projections of the states", "program": "our DFT code", "known_error": "In our tests on 61 crystals, our DFT code and VASP agreed within 0.05 eV on a centre and 1 point on a share nine times in ten, but another choice of orbitals often changes a share by 10 to 60% of itself, and typically moves a centre by 0.1 eV, or by 0.3 for an early metal's d and 0.7 for a metal's p."}, "notes": ["Our DFT code projects the states on free atoms' orbitals, made orthogonal by Löwdin's method, and our own script averages over energy, so counts and shares are approximate.", "A shell's centre is the mean energy of the middle 80% of its filled states, over all its element's atoms, and its marks are the means around their 10% and 90% points. Its count includes its share of the bonds, so a formally empty shell has one too.", "Energies are from the valence-band top, and states are counted down to −17 eV. A shell may have gaps between its marks, so its centre is a mean and needn't be a level. Weight in a distant band can pull a mark far out, and the centre too.", "The shares of the highest filled and the lowest empty state are means over any states that are degenerate with them. Those within 0.3 eV can differ, since a flatter band nearby can outweigh that state.", "The rest of the states lies in shells that aren't named, such as most elements' outer s, or in no orbital, as between the atoms. Most metals' empty p shells aren't projected on, so their neighbours' counts and shares take in part of that weight.", "The empty d shell of Ca is projected on for the shares, and not for the counts.", "The d shell of Ca is wide enough to take in part of the neighbours' states, so its weight in the filled states can be too high.", "These states are calculated without spin–orbit coupling, which would split Br 4p and Sn 5p.", "The remaining notes are on the crystal's structure and ground state.", "The gap of a halide in r²SCAN+rVV10 is typically 25 to 35% too narrow, by our tests.", "With spin–orbit coupling a gap in r²SCAN+rVV10 is usually too narrow, so it needn't be nearer the real one than the gap without."], "values": {"filled_shells": {"K 3p": {"electrons_per_atom": 6.0, "centre_eV": -12.69, "lower_mark_eV": -12.8, "upper_mark_eV": -12.6}, "Sn 5s": {"electrons_per_atom": 2.0, "centre_eV": -4.7, "lower_mark_eV": -6.9, "upper_mark_eV": -0.1}, "Sn 5p": {"electrons_per_atom": 1.4, "centre_eV": null, "lower_mark_eV": null, "upper_mark_eV": -2.5}, "Br 4p": {"electrons_per_atom": 5.6, "centre_eV": -1.95, "lower_mark_eV": -3.1, "upper_mark_eV": -1.2}}, "shares_within_0.3_eV_of_the_valence_band_top_percent": {"Br 4p": 67, "Sn 5s": 27, "Ca 3d": 3, "the rest": 3}, "shares_within_0.3_eV_of_the_conduction_band_bottom_percent": {"Sn 5p": 61, "Br 4p": 12, "Ca 3d": 10, "the rest": 16}, "shares_of_the_highest_filled_state_percent": {"Br 4p": 69, "Sn 5s": 29, "the rest": 2}, "shares_of_the_lowest_empty_state_percent": {"Sn 5p": 60, "Ca 3d": 11, "Br 4p": 8, "the rest": 21}}, "structure": {"cell": {"a": 7.894, "c": 19.509}, "sites": [["K", "3a", 0, 0, 0], ["K", "3a", 0, 0, 0.4978], ["Ca", "3a", 0, 0, 0.7162], ["Sn", "3a", 0, 0, 0.2169], ["Br", "9b", 0.0677, 0.7278, 0.7914], ["Br", "9b", 0.0721, 0.3525, 0.2926]], "relaxed_in": "r²SCAN+rVV10", "starting_structure": "a calculated one from the Alexandria database"}, "ground_state": {"method": "r²SCAN+rVV10", "program": "our DFT code", "energy_above_hull_meV_per_atom": 45, "magnetic_order": "none"}, "notes_on_the_results": {"notes": ["Part of Sn 5p lies far down, among the s bands, which pull its lower mark down to −14.2 eV, and can pull its centre too, which comes out at −4.33 eV, so neither is given as a value.", "The highest energy at which K 3p holds most of the states is −12.61 eV, and the next band begins 6.20 eV above that."]}, "run_times": {"this_property": ["Our DFT code, r²SCAN+rVV10 single point with density of states, 2 runs (10 atoms, 4×4×4 k-mesh, 9×9×9 k-mesh for the density of states): 54 to 66 s each on 16 vCPUs (Intel Xeon).", "Of these, the runs added for the analysis of the shells (methods run: r²SCAN+rVV10) used 18 vCPU-minutes.", "Of these, the runs added for the analysis of the band edges (methods run: r²SCAN+rVV10) used 14 vCPU-minutes.", "A calculation may also rest on runs that weren't added for it."]}}